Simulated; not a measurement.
{"formula": "RbKAgF4", "space_group": "Cmcm", "property": "magnetic ground state among collinear orders", "method": {"name": "r²SCAN", "program": "dft", "known_error": "On oxides and halides that come out as metals without a U in our tests, it told rightly whether a magnet has a net moment or is an antiferromagnet in 25 of 44, and gave moments to 32 of 38 that have no magnetic order. Its competing phases and elements may have used any of our builds. Put on one zero, their energies agreed within 0.13 meV per atom in nine of ten, but about one magnetic run in fifty ended in another state."}, "notes": ["The moments are spins alone, and a site's is that within a sphere whose radius is about 0.4 of its atom's shortest bond.", "A label such as F1 counts that element's sites, in the structure's order.", "Without a U, r²SCAN can turn an insulating oxide or halide with moments into a metal.", "r²SCAN can give a metal moments that are too large, or that the real one lacks, and can choose the wrong order."], "caution": "Some of these results are doubtful; see the notes after them.", "values": {"magnetic_order": "ferromagnetic", "kind_of_order_is_decided_in_this_method": false, "net_moment_μB_per_formula_unit": 0.99, "magnetisation_T": 0.089, "site_moments_μB": {"Ag": 0.56, "F1": 0.1, "F2": 0.11, "F3": 0.11}, "spin_polarisation_at_fermi_level_percent": -58, "list_of_orders": [{"order": "parallel spins", "energy_meV_per_magnetic_atom": 0}, {"order": "spins opposed in none of the Ag–Ag pairs at 4.40 Å, all at 7.26 Å and all at 7.35 Å", "energy_meV_per_magnetic_atom": 0.0}, {"order": "spins opposed in half of the Ag–Ag pairs at 4.40 Å, none at 7.26 Å and half at 7.35 Å", "energy_meV_per_magnetic_atom": 9.1}, {"order": "spins opposed in half of the Ag–Ag pairs at 4.40 Å, all at 7.26 Å and half at 7.35 Å", "energy_meV_per_magnetic_atom": 9.1}, {"order": "spins opposed in all of the Ag–Ag pairs at 4.40 Å, none at 7.26 Å and all at 7.35 Å (0.3 μB on Ag)", "energy_meV_per_magnetic_atom": 80}]}, "structure": {"cell": {"a": 6.212, "b": 13.323, "c": 6.22}, "sites": [["Rb", "4c", 0, 0.107, 0.25], ["K", "4c", 0, 0.3876, 0.25], ["Ag", "4c", 0, 0.7462, 0.25], ["F", "4c", 0, 0.5844, 0.25], ["F", "4c", 0, 0.9065, 0.25], ["F", "8d", 0.25, 0.25, 0]], "relaxed_in": "r²SCAN", "starting_structure": "a calculated one from the Alexandria database"}, "ground_state": {"method": "r²SCAN", "program": "dft", "energy_above_hull_meV_per_atom": 30}, "notes_on_the_results": {"notes": ["By their coarse meshes of k-points, the list's energies can be several meV off.", "The polarisation is averaged over about 0.1 eV, and is negative since it favours the minority spin.", "The magnetic order is undecided, since the lowest states are too close to rank with confidence. One of them has opposed spins and no net moment, and the values are for another. The pairs that F bridges at over 140° are Ag–F–Ag at 4.40 Å (180°).", "This is the lowest state found from ten collinear starts. The list's distances and energies, per Ag, are from rougher runs with fewer k-points, on the structure relaxed from parallel spins. With the full k-points, and relaxed only where that promised a gain, the best other state lies within 0.1 meV per Ag of it. The list leaves out further states, from +9.1 up.", "It isn't a half-metal: the majority spin has a gap of 3.66 eV, but the bands that touch have opposite spins."]}}